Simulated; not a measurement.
{"material": "Pm-3m TiRu(110) on P-31m Ta₂N(10-10)", "family": "joints between two conductors", "design": {"substrate": "Ta2N", "film": "TiRu", "fit": 1}, "method": "One abrupt interface between two stoichiometric slabs in vacuum, at 0 K, with the film strained to the substrate. Indices are on the axes of each space group's standard setting. Each crystal was relaxed beforehand in r²SCAN+rVV10 in VASP. The learned potential PET-MAD ranked its faces and endings, and with D3 chose the arrangement, and but for magnetic metals and some other magnets set the film's thinning and inner displacements and each slab's far face, which DFT holds as they are. r²SCAN+rVV10 in our DFT code (PAW, 480 eV, dipole correction) relaxed up to 6 Å on each side of the interface, and the same atoms of each slab alone, for up to three pairs of endings. The values are those of the pair with the highest work of separation less the cost of its two cuts, which is the potential's less what the bare slabs gain in DFT.", "check_against_measurements": {"summary": "The works were compared with published values for 30 pairs. The 6 pairs of solid elements, whose values rest on estimated surface energies, were 0.27 J/m² off (root mean square), but the 24 of a metal on a carbide, nitride or boride, mostly measured as liquid drops and then raised by 28% (the median by which the solid metals' calculated surface energies exceed their liquids' measured surface tensions), were 1.3 J/m² too high on average, and their differences hardly beat predicting none (1.15 against 1.26 J/m²). The work functions of 41 faces, nearly all of elements, were 0.31 eV off, and 0.11 eV too low on average. Works between other compounds, and the distance, are unchecked. About a fifth of the library was added after this comparison: most of its magnets, ordered alloys and semimetals, every crystal of over 24 atoms, and those with Pr, Nd or a noble gas.", "properties": {"work of separation": {"bar": "missed, with an error in a change of 1.18 J/m², against a bar of 0.45 and 1.44 for predicting no change", "least_change_taken_as_resolved": "1.45 J/m²"}, "contact potential": {"bar": "missed, with an error in a change of 0.41 eV, against a bar of 0.30 and 0.82 for predicting no change", "least_change_taken_as_resolved": "0.45 eV"}}}, "warnings": ["Nothing tests how far the two crystals would react in time, or whether this interface could be grown. Other faces, endings or oxygen contents can give very different values."], "substrate": {"formula": "Ta2N", "space_group": "P-31m", "lattice_lengths_A": [5.279, 5.279, 4.923], "face": "(10-10)", "cells_in_the_ending": 1, "outer_planes_before_relaxing": "Ta₂N, Ta₂N at 1.5 Å", "on_the_relaxed_bare_face": "each element's outermost atom lies at a depth of 0.0 Å for N and 0.1 Å for Ta", "bare_work_function_eV": 4.26}, "film": {"formula": "TiRu", "space_group": "Pm-3m", "lattice_lengths_A": [3.064, 3.064, 3.064], "face": "(110)", "cells_in_the_ending": 1, "outer_planes_before_relaxing": "TiRu, TiRu at 2.2 Å", "on_the_relaxed_bare_face": "each element's outermost atom lies at a depth of 0.0 Å for Ti and 0.2 Å for Ru", "note": "The lattice lengths are the unstrained crystal's, and the bare levels the strained film's.", "bare_work_function_eV": 4.67}, "fit": "6 cells of TiRu(110) on 3 of Ta₂N(10-10), with [1-11] along [1-210], in 78.0 Å² and 153 atoms; the film is strained by −0.5% and −1.6% in the plane and +0.8% along its normal", "values": {"work_of_separation_J_per_m2": 4.24, "shortest_distance_across_A": 2.17, "contact_potential_eV": 0.41}, "standard_errors": {}, "definitions": {"work_of_separation_J_per_m2": "The energy to part the interface into two relaxed slabs, with the film still strained.", "shortest_distance_across_A": "The shortest distance between an atom of the substrate and one of the film.", "contact_potential_eV": "The film's work function less the substrate's, on the bare faces that join."}, "search": ["the learned potential PET-MAD, with D3's dispersion, relaxed 32 placings, and has a work of separation of 4.58 J/m² for this one", "Ta₂N ends, before relaxing and in one cell of its face, in Ta₂N, Ta₂N at 1.5 Å", "TiRu ends, before relaxing and in one cell of its face, in TiRu, TiRu at 2.2 Å"], "other_endings": [], "bonding": "shortest distance across 2.17 Å (Ti–N, the film's atom first); contacts within 1.17 times their covalent radii and 0.7 Å of both atoms' shortest: Ti–N 2.6 per nm² at 2.17–2.18 Å, Ru–N 1.3 per nm² at 2.19 Å, Ru–Ta 12.8 per nm² at 2.58–3.28 Å, Ti–Ta 10.3 per nm² at 2.75–2.91 Å", "structure": {"cell_A": [[0.0, 5.279, 0.0], [-14.77, 0.0, 0.0], [0.0, 0.0, 38.4]], "symbols": "Ta Ta N Ta Ta N Ta Ta N Ta Ta N Ta Ta N Ta Ta N Ta Ta N Ta Ta N Ta Ta N Ta Ta N Ta Ta N Ta Ta N Ta Ta N Ta Ta N Ta Ta N Ta Ta N Ta Ta N Ta Ta N Ta Ta N Ta Ta N Ta Ta N Ta Ta N Ta Ta N Ta Ta N Ta Ta N Ta Ta N Ta Ta N Ti Ru Ti Ru Ti Ru Ti Ru Ti Ru Ti Ru Ti Ru Ti Ru Ti Ru Ti Ru Ti Ru Ti Ru Ti Ru Ti Ru Ti Ru Ti Ru Ti Ru Ti Ru Ti Ru Ti Ru Ti Ru Ti Ru Ti Ru Ti Ru Ti Ru Ti Ru Ti Ru Ti Ru Ti Ru Ti Ru Ti Ru Ti Ru Ti Ru Ti Ru Ti Ru Ti Ru", "substrate_atoms": 81, "positions_from_the_learned_potential_A": [[-8.42, 4.35, 6.7], [-6.36, 0.93, 6.71], [-7.39, 2.64, 6.56], [-6.13, 3.54, 8.08], [-8.64, 1.74, 8.09], [-9.85, 0.0, 8.02], [-6.14, 0.86, 9.62], [-8.64, 4.42, 9.62], [-7.38, 2.64, 9.61], [-8.63, 1.77, 11.14], [-6.14, 3.51, 11.14], [-7.38, 5.28, 11.14], [-6.14, 0.88, 12.66], [-8.63, 4.4, 12.66], [-9.85, 2.64, 12.66], [-6.16, 3.49, 14.19], [-8.64, 1.75, 14.2], [-7.4, 5.26, 14.2], [-8.64, 4.37, 15.75], [-6.14, 0.83, 15.69], [-7.39, 2.59, 15.74], [-6.09, 3.42, 17.26], [-8.63, 1.68, 17.27], [-9.85, 0.0, 17.4], [-6.18, 0.74, 18.68], [-8.44, 4.25, 18.74], [-7.32, 2.47, 18.71], [-3.5, 4.35, 6.7], [-1.43, 0.93, 6.71], [-2.46, 2.64, 6.56], [-1.21, 3.54, 8.08], [-3.71, 1.74, 8.09], [-4.92, 0.0, 8.02], [-1.22, 0.86, 9.62], [-3.71, 4.42, 9.62], [-2.46, 2.64, 9.61], [-3.7, 1.77, 11.14], [-1.22, 3.51, 11.14], [-2.46, 5.28, 11.14], [-1.21, 0.88, 12.66], [-3.71, 4.4, 12.66], [-4.92, 2.64, 12.66], [-1.21, 3.52, 14.17], [-3.71, 1.76, 14.17], [-2.46, 0.0, 14.17], [-3.71, 4.39, 15.67], [-1.21, 0.89, 15.68], [-2.46, 2.64, 15.69], [-1.2, 3.54, 17.2], [-3.73, 1.74, 17.19], [-4.91, 5.23, 17.24], [-1.41, 0.92, 18.63], [-3.52, 4.36, 18.63], [-2.47, 2.64, 18.67], [-13.35, 4.35, 6.7], [-11.28, 0.93, 6.71], [-12.31, 2.64, 6.56], [-11.06, 3.54, 8.08], [-13.56, 1.74, 8.09], [-0.0, 0.0, 8.02], [-11.06, 0.86, 9.62], [-13.56, 4.42, 9.62], [-12.31, 2.64, 9.61], [-13.55, 1.77, 11.14], [-11.07, 3.51, 11.14], [-12.31, 5.28, 11.14], [-11.06, 0.88, 12.66], [-13.56, 4.4, 12.66], [0.0, 2.64, 12.66], [-11.06, 3.53, 14.2], [-13.53, 1.78, 14.19], [-12.29, 0.02, 14.2], [-13.57, 4.45, 15.68], [-11.05, 0.91, 15.75], [-12.3, 2.69, 15.74], [-11.07, 3.6, 17.27], [-13.6, 1.86, 17.26], [-0.02, 0.05, 17.24], [-11.25, 1.03, 18.75], [-13.52, 4.54, 18.68], [-12.38, 2.82, 18.71], [-8.64, 3.51, 31.84], [-6.17, 2.63, 31.67], [-7.4, 1.75, 29.69], [-7.4, 4.39, 29.62], [-8.63, 3.51, 27.47], [-6.17, 2.63, 27.44], [-7.39, 1.75, 25.3], [-7.39, 4.4, 25.3], [-8.62, 3.52, 23.18], [-6.18, 2.67, 23.08], [-7.56, 1.97, 20.76], [-7.42, 4.59, 21.06], [-6.17, 5.27, 31.84], [-3.71, 4.39, 31.67], [-4.94, 3.51, 29.69], [-4.94, 0.87, 29.62], [-6.17, 5.27, 27.47], [-3.71, 4.39, 27.44], [-4.94, 3.52, 25.28], [-4.93, 0.88, 25.27], [-6.16, 0.06, 23.08], [-3.71, 4.38, 23.09], [-5.03, 3.51, 20.81], [-4.97, 0.87, 20.96], [-1.25, 3.51, 31.84], [-13.56, 2.63, 31.67], [-0.02, 1.75, 29.69], [-0.01, 4.39, 29.62], [-1.24, 3.51, 27.47], [-13.55, 2.63, 27.44], [-0.01, 1.75, 25.28], [-0.01, 4.38, 25.28], [-1.23, 3.47, 23.06], [-13.54, 2.59, 23.09], [-14.68, 1.75, 20.82], [-14.74, 4.39, 20.96], [-3.71, 1.76, 31.84], [-1.25, 0.87, 31.67], [-2.48, 5.27, 29.69], [-2.48, 2.63, 29.62], [-3.7, 1.75, 27.47], [-1.24, 0.87, 27.44], [-2.48, 5.27, 25.27], [-2.47, 2.63, 25.28], [-3.71, 1.79, 23.06], [-1.24, 0.88, 23.1], [-2.47, 5.27, 21.03], [-2.47, 2.63, 20.86], [-13.56, 5.27, 31.84], [-11.1, 4.39, 31.67], [-12.32, 3.51, 29.69], [-12.32, 0.87, 29.62], [-13.55, 5.27, 27.47], [-11.09, 4.39, 27.44], [-12.33, 3.51, 25.31], [-12.33, 0.87, 25.3], [-13.55, 5.21, 23.08], [-11.07, 4.36, 23.18], [-12.16, 3.29, 20.77], [-12.29, 0.68, 21.06], [-11.1, 1.76, 31.84], [-8.63, 0.87, 31.67], [-9.86, 5.27, 29.69], [-9.86, 2.63, 29.62], [-11.09, 1.75, 27.47], [-8.63, 0.87, 27.44], [-9.86, 5.27, 25.33], [-9.86, 2.63, 25.33], [-11.1, 1.75, 23.18], [-8.64, 0.91, 23.18], [-9.86, 5.27, 21.09], [-9.86, 2.63, 21.03]], "relaxed_positions_A": [[-8.42, 4.35, 6.7], [-6.36, 0.93, 6.71], [-7.39, 2.64, 6.56], [-6.13, 3.54, 8.08], [-8.64, 1.74, 8.09], [-9.85, 0.0, 8.02], [-6.14, 0.86, 9.62], [-8.64, 4.42, 9.62], [-7.38, 2.64, 9.61], [-8.63, 1.77, 11.14], [-6.14, 3.51, 11.14], [-7.38, 5.28, 11.14], [-6.14, 0.88, 12.66], [-8.63, 4.4, 12.66], [-9.85, 2.64, 12.66], [-6.15, 3.5, 14.19], [-8.64, 1.75, 14.2], [-7.4, 5.26, 14.2], [-8.64, 4.38, 15.74], [-6.13, 0.85, 15.69], [-7.4, 2.6, 15.72], [-6.11, 3.44, 17.25], [-8.64, 1.72, 17.28], [-9.85, -0.0, 17.36], [-6.2, 0.78, 18.69], [-8.42, 4.32, 18.73], [-7.33, 2.51, 18.7], [-3.5, 4.35, 6.7], [-1.43, 0.93, 6.71], [-2.46, 2.64, 6.56], [-1.21, 3.54, 8.08], [-3.71, 1.74, 8.09], [-4.92, 0.0, 8.02], [-1.22, 0.86, 9.62], [-3.71, 4.42, 9.62], [-2.46, 2.64, 9.61], [-3.7, 1.77, 11.14], [-1.22, 3.51, 11.14], [-2.46, 5.28, 11.14], [-1.21, 0.88, 12.66], [-3.71, 4.4, 12.66], [-4.92, 2.64, 12.66], [-1.22, 3.52, 14.18], [-3.71, 1.76, 14.18], [-2.46, -0.0, 14.18], [-3.71, 4.4, 15.7], [-1.21, 0.88, 15.7], [-2.46, 2.64, 15.7], [-1.19, 3.51, 17.22], [-3.74, 1.77, 17.22], [-4.91, 5.24, 17.25], [-1.41, 0.9, 18.65], [-3.52, 4.38, 18.65], [-2.46, 2.64, 18.67], [-13.35, 4.35, 6.7], [-11.28, 0.93, 6.71], [-12.31, 2.64, 6.56], [-11.06, 3.54, 8.08], [-13.56, 1.74, 8.09], [-0.0, 0.0, 8.02], [-11.06, 0.86, 9.62], [-13.56, 4.42, 9.62], [-12.31, 2.64, 9.61], [-13.55, 1.77, 11.14], [-11.07, 3.51, 11.14], [-12.31, 5.28, 11.14], [-11.06, 0.88, 12.66], [-13.56, 4.4, 12.66], [0.0, 2.64, 12.66], [-11.05, 3.53, 14.2], [-13.54, 1.78, 14.19], [-12.3, 0.01, 14.2], [-13.56, 4.43, 15.69], [-11.05, 0.9, 15.74], [-12.29, 2.67, 15.72], [-11.05, 3.56, 17.28], [-13.59, 1.84, 17.25], [-0.02, 0.03, 17.25], [-11.27, 0.96, 18.73], [-13.5, 4.5, 18.7], [-12.37, 2.76, 18.7], [-8.63, 3.52, 31.88], [-6.17, 2.63, 31.71], [-7.4, 1.75, 29.72], [-7.39, 4.39, 29.66], [-8.62, 3.51, 27.5], [-6.16, 2.63, 27.48], [-7.39, 1.76, 25.33], [-7.39, 4.4, 25.33], [-8.62, 3.51, 23.18], [-6.17, 2.67, 23.12], [-7.53, 1.95, 20.79], [-7.39, 4.57, 21.08], [-6.17, 5.28, 31.88], [-3.71, 4.39, 31.71], [-4.93, 3.51, 29.72], [-4.93, 0.87, 29.66], [-6.16, 5.27, 27.5], [-3.7, 4.39, 27.48], [-4.93, 3.52, 25.31], [-4.93, 0.88, 25.31], [-6.16, 0.05, 23.12], [-3.7, 4.38, 23.13], [-5.05, 3.5, 20.86], [-4.96, 0.88, 20.99], [-1.25, 3.52, 31.88], [-13.55, 2.63, 31.71], [-0.01, 1.75, 29.72], [-0.01, 4.39, 29.66], [-1.24, 3.51, 27.5], [-13.55, 2.63, 27.48], [-0.01, 1.75, 25.31], [-0.01, 4.39, 25.31], [-1.23, 3.48, 23.09], [-13.54, 2.59, 23.12], [-14.66, 1.77, 20.86], [-14.75, 4.39, 20.99], [-3.71, 1.76, 31.88], [-1.24, 0.87, 31.71], [-2.47, 5.27, 29.72], [-2.47, 2.63, 29.66], [-3.7, 1.75, 27.5], [-1.24, 0.87, 27.48], [-2.47, 5.27, 25.3], [-2.47, 2.63, 25.31], [-3.71, 1.79, 23.09], [-1.24, 0.89, 23.13], [-2.47, 5.28, 21.07], [-2.47, 2.64, 20.86], [-13.55, 5.28, 31.88], [-11.09, 4.39, 31.71], [-12.32, 3.51, 29.72], [-12.32, 0.87, 29.66], [-13.54, 5.27, 27.5], [-11.09, 4.39, 27.48], [-12.32, 3.51, 25.33], [-12.32, 0.87, 25.33], [-13.55, 5.21, 23.12], [-11.08, 4.35, 23.19], [-12.17, 3.31, 20.79], [-12.31, 0.69, 21.08], [-11.09, 1.76, 31.88], [-8.63, 0.87, 31.71], [-9.86, 5.27, 29.72], [-9.86, 2.63, 29.66], [-11.08, 1.75, 27.5], [-8.62, 0.87, 27.48], [-9.85, 5.27, 25.33], [-9.85, 2.63, 25.35], [-11.09, 1.76, 23.18], [-8.63, 0.91, 23.19], [-9.85, 5.27, 21.08], [-9.85, 2.63, 20.99]], "largest_force_eV_per_A": 0.059}, "run_times": ["structure search with the learned potential PET-MAD and D3 (153 atoms): 317 s on 16 vCPUs (AMD EPYC).", "r²SCAN+rVV10 relaxation of a slab in our DFT code, 3 runs (72 to 153 atoms): 116 to 625 s each on 16 vCPUs (Intel Xeon).", "r²SCAN+rVV10 single point of a slab in our DFT code, 3 runs (72 to 153 atoms): 76 to 320 s each on 16 vCPUs (AMD EPYC, Intel Xeon)."]}